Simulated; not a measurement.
{"formula": "HfGeS", "space_group": "I4/mmm", "property": "orbital make-up of the electronic states", "method": {"name": "r²SCAN, with Löwdin's projections of the states", "program": "our DFT code", "known_error": "In our tests on 61 crystals, our DFT code and VASP agreed within 0.05 eV on a centre and 1 point on a share nine times in ten, but another choice of orbitals often changes a share by 10 to 60% of itself, and typically moves a centre by 0.1 eV, or by 0.3 for an early metal's d and 0.7 for a metal's p."}, "notes": ["Our DFT code projects the states on free atoms' orbitals, made orthogonal by Löwdin's method, and our own script averages over energy, so counts and shares are approximate.", "A shell's centre is the mean energy of the middle 80% of its filled states, over all its element's atoms, and its marks are the means around their 10% and 90% points. Its count includes its share of the bonds, so a formally empty shell has one too.", "Energies are from the Fermi level, and states are counted down to −17 eV. A shell may have gaps between its marks, so its centre is a mean and needn't be a level. Weight in a distant band can pull a mark far out, and the centre too.", "Densities of states are of both spins, and are converged to about 5%, except beside narrow peaks and in dips. Those at the Fermi level are averaged over about 0.1 eV, so beside a steep edge they take in its tail.", "The rest of the states lies in shells that aren't named, such as most elements' outer s, or in no orbital, as between the atoms. Most metals' empty p shells aren't projected on, so their neighbours' counts and shares take in part of that weight.", "These states are calculated without spin–orbit coupling, which would split Hf 5d."], "caution": "The crystal's structure or ground state is in some doubt; see the notes after the results.", "structure": {"cell": {"a": 3.625, "c": 15.905}, "sites": [["Hf", "4e", 0, 0, 0.1383], ["Ge", "4c", 0, 0.5, 0], ["S", "4e", 0, 0, 0.309]], "relaxed_in": "r²SCAN", "starting_structure": "a calculated one from the Alexandria database"}, "values": {"filled_shells": {"Hf 5d": {"electrons_per_atom": 2.9, "centre_eV": null, "lower_mark_eV": null, "upper_mark_eV": -1.7}, "Ge 4s": {"electrons_per_atom": 1.3, "centre_eV": -9.72, "lower_mark_eV": -13.1, "upper_mark_eV": -4.3}, "Ge 4p": {"electrons_per_atom": 2.9, "centre_eV": -4.57, "lower_mark_eV": null, "upper_mark_eV": -1.8}, "S 3p": {"electrons_per_atom": 4.6, "centre_eV": -5.44, "lower_mark_eV": -7.5, "upper_mark_eV": -3.2}}, "states_at_the_fermi_level_per_eV_per_atom": 0.25, "mean_states_per_eV_per_atom_in_ranges_from_the_fermi_level": {"−1.5 to 0 eV": 0.12, "−0.3 to 0 eV": 0.17, "0 to 0.3 eV": 0.27, "0 to 1.5 eV": 0.69}, "shares_at_the_fermi_level_percent": {"Hf 5d": 55, "Ge 4p": 18, "S 3p": 8, "Ge 4s": 8, "the rest": 11}, "states_at_the_fermi_level_per_eV_per_atom_of_its_element": {"Hf 5d": 0.42, "Ge 4s": 0.058, "Ge 4p": 0.14, "S 3p": 0.061}}, "ground_state": {"method": "r²SCAN", "program": "our DFT code", "energy_above_hull_meV_per_atom": 80, "magnetic_order": "none"}, "notes_on_the_results": {"notes": ["Part of Hf 5d lies far down, among the s bands, which pull its lower mark down to −11.3 eV, and can pull its centre too, which comes out at −4.74 eV, so neither is given as a value.", "Part of Ge 4p lies far down, among the s bands, which pull its lower mark down to −10.3 eV, so that isn't given as a value.", "Within 1.5 eV of the Fermi level the density of states, per eV and atom and averaged over about 0.1 eV, is highest (0.92) at +1.30 eV. Within 1.5 eV of the Fermi level it is lowest (0.084) at −1.40 eV.", "The remaining notes are on the crystal's structure and ground state.", "The crystal lies 80 meV per atom above another structure of this formula, a measured one (COD 1538439) in space group P4/nmm."]}, "run_times": {"this_property": ["Our DFT code, r²SCAN single point with density of states (6 atoms, 10×10×10 k-mesh, 19×19×19 k-mesh for the density of states): 15 s on 16 vCPUs (Intel Xeon)."]}}